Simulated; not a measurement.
{"series": "recombinative desorption, as the cover of the other sites changes (reaction: Cl* + H* → HCl(g); crystal: Si; face: (001)-2×1 in a cell of four dimers; at the two atoms of one dimer (Si–Cl and Si–H))", "what_changes": "the cover of the other sites", "about": "These values are gathered from the members' own records, and the series may have further members that aren't given here. A pair of members is compared in the methods that have both. The methods disagree on it if two put it in opposite orders, each by more than any stated margin, and it's otherwise too close to tell if one is within that margin. Signs are counted likewise. A percentage is null where the mean size is within the margin. Agreement between methods doesn't show that they're right.", "quantities": [{"quantity": "the largest rise on the whole way from the reactants to the products, any desorption included, in eV", "methods_and_checks": [{"for": ["H"], "about": "Plane-wave PAW DFT on slabs in the DFT code, with no zero-point terms. A learned potential proposed the structures, r²SCAN+rVV10 converged them, and any other method is a single point on those. This sort of step missed our check against measurements. Against 6 measured barriers to the desorption of H₂ from Si, Ge and diamond, and of HCl and HBr from Ge, with zero-point terms added and the lowest of our mechanisms for each, r²SCAN+rVV10 was off by 0.33 eV on average (15% of their mean size), and too high in 4. On the same structures the error was 0.34 eV (15%) in HSE06-D3(BJ), 0.43 eV (19%) in rev-vdW-DF2, 0.49 eV (21%) in RPBE. Of 8 differences over 0.3 eV between those cases, r²SCAN+rVV10 had the right sign in 8, and was off by 0.63 eV (39%) on average. Most of the references rest on desorption peaks with an assumed prefactor, and are uncertain by about 15%. The largest misses, on diamond, are each for one mechanism. RPBE has no dispersion term, so can put a state that dispersion binds, as it does a large adsorbed molecule, far too high. The methods' agreement is therefore also counted without it. A value “on a cluster” is a hybrid's on the slab, corrected to the named method on a cluster that is cut from it, and so isn't independent of that hybrid's."}, {"for": ["none"], "about": "Plane-wave PAW DFT on slabs in the DFT code, with no zero-point terms. A learned potential proposed the structures, r²SCAN+rVV10 converged them, and any other method is a single point on those. This sort of step missed our check against measurements. Against 6 measured barriers to the desorption of H₂ from Si, Ge and diamond, and of HCl and HBr from Ge, with zero-point terms added and the lowest of our mechanisms for each, r²SCAN+rVV10 was off by 0.33 eV on average (15% of their mean size), and too high in 4. On the same structures the error was 0.34 eV (15%) in HSE06-D3(BJ), 0.43 eV (19%) in rev-vdW-DF2, 0.49 eV (21%) in RPBE. Of 8 differences over 0.3 eV between those cases, r²SCAN+rVV10 had the right sign in 8, and was off by 0.63 eV (39%) on average. Most of the references rest on desorption peaks with an assumed prefactor, and are uncertain by about 15%. The largest misses, on diamond, are each for one mechanism. RPBE has no dispersion term, so can put a state that dispersion binds, as it does a large adsorbed molecule, far too high. The methods' agreement is therefore also counted without it."}], "members": [{"member": "H", "note": "No saddle was found.", "r²SCAN+rVV10": 3.07, "CCSD(T) on a cluster": 2.99, "HSE06-D3(BJ)": 3.02, "rev-vdW-DF2": 2.82, "RPBE": 2.5, "ωB97M-V on a cluster": 3.12}, {"member": "none", "note": "No saddle was found.", "r²SCAN+rVV10": 2.93, "HSE06-D3(BJ)": 2.85, "rev-vdW-DF2": 2.66, "RPBE": 2.32}], "agreement": {"margin": 0.03, "all methods but CCSD(T) on a cluster and RPBE and ωB97M-V on a cluster": {"on_each_member's_sign": {"agree": 2, "disagree": 0}, "on_each_pair's_order": {"agree": 1, "disagree": 0}}, "all methods": {"on_each_member's_sign": {"agree": 2, "disagree": 0}, "on_each_pair's_order": {"agree": 1, "disagree": 0}}, "HSE06-D3(BJ) against r²SCAN+rVV10": {"on_each_member's_sign": {"agree": 2, "disagree": 0}, "on_each_pair's_order": {"agree": 1, "disagree": 0}, "mean_difference": -0.065, "mean_absolute_difference_as_percent_of_the_mean_size": 2.2, "mean_absolute_difference_in_changes_between_members_as_percent_of_their_mean_size": 21.4}, "rev-vdW-DF2 against r²SCAN+rVV10": {"on_each_member's_sign": {"agree": 2, "disagree": 0}, "on_each_pair's_order": {"agree": 1, "disagree": 0}, "mean_difference": -0.26, "mean_absolute_difference_as_percent_of_the_mean_size": 8.7, "mean_absolute_difference_in_changes_between_members_as_percent_of_their_mean_size": 14.3}, "RPBE against r²SCAN+rVV10": {"on_each_member's_sign": {"agree": 2, "disagree": 0}, "on_each_pair's_order": {"agree": 1, "disagree": 0}, "mean_difference": -0.59, "mean_absolute_difference_as_percent_of_the_mean_size": 19.7, "mean_absolute_difference_in_changes_between_members_as_percent_of_their_mean_size": 28.6}}}, {"quantity": "the reaction energy, in eV", "methods_and_checks": [{"for": ["H"], "about": "Plane-wave PAW DFT on slabs in the DFT code, with no zero-point terms. A learned potential proposed the structures, r²SCAN+rVV10 converged them, and any other method is a single point on those. This sort of step missed our check against measurements. Against 6 measured barriers to the desorption of H₂ from Si, Ge and diamond, and of HCl and HBr from Ge, with zero-point terms added and the lowest of our mechanisms for each, r²SCAN+rVV10 was off by 0.33 eV on average (15% of their mean size), and too high in 4. On the same structures the error was 0.34 eV (15%) in HSE06-D3(BJ), 0.43 eV (19%) in rev-vdW-DF2, 0.49 eV (21%) in RPBE. Of 8 differences over 0.3 eV between those cases, r²SCAN+rVV10 had the right sign in 8, and was off by 0.63 eV (39%) on average. Most of the references rest on desorption peaks with an assumed prefactor, and are uncertain by about 15%. The largest misses, on diamond, are each for one mechanism. RPBE has no dispersion term, so can put a state that dispersion binds, as it does a large adsorbed molecule, far too high. The methods' agreement is therefore also counted without it. A value “on a cluster” is a hybrid's on the slab, corrected to the named method on a cluster that is cut from it, and so isn't independent of that hybrid's."}, {"for": ["none"], "about": "Plane-wave PAW DFT on slabs in the DFT code, with no zero-point terms. A learned potential proposed the structures, r²SCAN+rVV10 converged them, and any other method is a single point on those. This sort of step missed our check against measurements. Against 6 measured barriers to the desorption of H₂ from Si, Ge and diamond, and of HCl and HBr from Ge, with zero-point terms added and the lowest of our mechanisms for each, r²SCAN+rVV10 was off by 0.33 eV on average (15% of their mean size), and too high in 4. On the same structures the error was 0.34 eV (15%) in HSE06-D3(BJ), 0.43 eV (19%) in rev-vdW-DF2, 0.49 eV (21%) in RPBE. Of 8 differences over 0.3 eV between those cases, r²SCAN+rVV10 had the right sign in 8, and was off by 0.63 eV (39%) on average. Most of the references rest on desorption peaks with an assumed prefactor, and are uncertain by about 15%. The largest misses, on diamond, are each for one mechanism. RPBE has no dispersion term, so can put a state that dispersion binds, as it does a large adsorbed molecule, far too high. The methods' agreement is therefore also counted without it."}], "members": [{"member": "H", "r²SCAN+rVV10": 3.07, "CCSD(T) on a cluster": 2.99, "HSE06-D3(BJ)": 3.02, "rev-vdW-DF2": 2.82, "RPBE": 2.5, "ωB97M-V on a cluster": 3.12}, {"member": "none", "r²SCAN+rVV10": 2.93, "HSE06-D3(BJ)": 2.85, "rev-vdW-DF2": 2.66, "RPBE": 2.32}], "agreement": {"margin": 0.03, "all methods but CCSD(T) on a cluster and RPBE and ωB97M-V on a cluster": {"on_each_member's_sign": {"agree": 2, "disagree": 0}, "on_each_pair's_order": {"agree": 1, "disagree": 0}}, "all methods": {"on_each_member's_sign": {"agree": 2, "disagree": 0}, "on_each_pair's_order": {"agree": 1, "disagree": 0}}, "HSE06-D3(BJ) against r²SCAN+rVV10": {"on_each_member's_sign": {"agree": 2, "disagree": 0}, "on_each_pair's_order": {"agree": 1, "disagree": 0}, "mean_difference": -0.065, "mean_absolute_difference_as_percent_of_the_mean_size": 2.2, "mean_absolute_difference_in_changes_between_members_as_percent_of_their_mean_size": 21.4}, "rev-vdW-DF2 against r²SCAN+rVV10": {"on_each_member's_sign": {"agree": 2, "disagree": 0}, "on_each_pair's_order": {"agree": 1, "disagree": 0}, "mean_difference": -0.26, "mean_absolute_difference_as_percent_of_the_mean_size": 8.7, "mean_absolute_difference_in_changes_between_members_as_percent_of_their_mean_size": 14.3}, "RPBE against r²SCAN+rVV10": {"on_each_member's_sign": {"agree": 2, "disagree": 0}, "on_each_pair's_order": {"agree": 1, "disagree": 0}, "mean_difference": -0.59, "mean_absolute_difference_as_percent_of_the_mean_size": 19.7, "mean_absolute_difference_in_changes_between_members_as_percent_of_their_mean_size": 28.6}}}]}